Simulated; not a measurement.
{"material": "amorphous Sb₂₀Ge₁₅Se₆₅", "nominal_atomic_percent": {"Ge": 15.0, "Sb": 20.0, "Se": 65.0}, "how_its_cells_were_made": "A learned potential (a NEP) cooled 6 melts of about 100 atoms (starting temperature 1200 K) at 0.7 K/ps, under 0.3 GPa, and another, PET-MAD, annealed them. VASP, in r²SCAN+rVV10 without spin, then relaxed each glass's atoms and volume at 0 K. The melts were cooled under a load, which was chosen to bring six trial glasses near their measured densities. So fast a quench leaves more disorder than a real glass has, and the composition may really crystallise or unmix.", "cell": "Number 2 of 6. One cell's values scatter about the glass's.", "atoms_in_the_cell": {"Ge": 15, "Sb": 20, "Se": 65}, "structure": {"method": "A learned potential's quench, last relaxed in r²SCAN+rVV10 by our DFT code.", "cubic_cell_side_angstrom": 14.48, "positions_angstrom": {"Ge": [[11.59, 14.05, 6.21], [5.15, 3.07, 6.01], [1.81, 11.82, 3.22], [1.43, 9.63, 6.16], [2.37, 2.93, 10.88], [0.44, 1.71, 13.85], [5.66, 7.16, 10.92], [2.77, 6.24, 2.49], [13.98, 7.09, 7.72], [12.52, 10.7, 12.79], [8.22, 9.58, 9.83], [11.4, 1.11, 8.87], [8.19, 4.54, 14.47], [10.87, 6.36, 13.51], [10.3, 12.45, 4.05]], "Sb": [[9.83, 2.44, 11.9], [12.95, 5.61, 11.02], [7.75, 6.7, 7.48], [4.86, 10.74, 11.41], [5.87, 6.14, 3.59], [13.16, 1.07, 2.21], [13.99, 4.81, 1.97], [1.61, 3.95, 7.69], [13.69, 13.53, 11.17], [11.87, 6.16, 4.84], [3.89, 13.19, 0.29], [6.74, 10.97, 4.34], [7.2, 0.41, 7.49], [4.57, 0.28, 4.15], [9.71, 8.92, 3.01], [2.15, 12.7, 7.17], [0.43, 10.01, 0.53], [4.19, 14.47, 9.53], [2.65, 7.65, 12.58], [6.82, 0.72, 13.54]], "Se": [[12.58, 3.2, 3.52], [10.51, 4.47, 0.38], [10.34, 5.97, 11.25], [9.73, 0.12, 4.83], [11.46, 9.88, 10.83], [4.94, 5.43, 5.99], [7.45, 6.81, 0.13], [2.95, 12.28, 10.45], [1.72, 7.42, 6.93], [6.62, 10.56, 8.33], [3.74, 9.77, 13.65], [4.46, 4.66, 1.99], [9.38, 6.77, 4.38], [0.54, 12.51, 1.33], [0.77, 9.74, 3.86], [7.34, 8.59, 11.8], [12.23, 9.86, 0.51], [1.59, 6.85, 0.57], [12.56, 12.37, 4.82], [12.44, 8.24, 6.35], [10.85, 13.32, 8.36], [1.18, 1.67, 1.64], [9.51, 11.28, 10.88], [12.69, 1.55, 6.89], [3.89, 8.56, 10.08], [7.4, 12.95, 2.72], [6.66, 13.74, 9.83], [5.74, 2.48, 8.23], [9.08, 0.01, 12.28], [7.38, 3.22, 1.77], [7.2, 9.16, 2.51], [12.66, 7.02, 2.56], [6.67, 1.94, 4.63], [4.64, 0.97, 1.15], [9.57, 2.57, 9.21], [4.07, 11.61, 2.51], [12.09, 12.98, 13.11], [1.54, 13.65, 4.71], [6.07, 8.62, 7.01], [2.71, 5.03, 9.78], [9.45, 12.22, 1.84], [6.22, 12.57, 13.73], [9.59, 8.22, 8.49], [8.55, 1.35, 0.97], [4.26, 1.69, 11.56], [4.03, 7.97, 3.54], [13.86, 7.83, 9.97], [9.22, 10.71, 5.33], [1.24, 14.39, 12.53], [4.65, 5.96, 12.7], [13.16, 6.78, 13.36], [3.53, 10.7, 6.34], [6.55, 5.55, 9.48], [12.6, 1.82, 14.24], [5.39, 13.37, 6.37], [1.23, 1.8, 9.11], [0.37, 10.4, 12.42], [0.13, 11.03, 7.55], [7.5, 3.66, 12.38], [13.55, 4.76, 7.74], [9.49, 8.07, 0.12], [3.1, 2.12, 5.32], [1.17, 3.71, 12.78], [1.18, 5.21, 3.91], [12.62, 1.42, 10.87]]}}, "density": {"method": "The volume that VASP's r²SCAN+rVV10 gave after the learned potential's quench.", "known_error": "It was about 4% under the measured density in 32 chalcogenide glasses and films.", "g_per_cm3": 4.73}, "thermal_conductivity": {"method": "Calculated by the harmonic theory of Allen and Feldman, in r²SCAN+rVV10 without spin, by our plane-wave PAW DFT code. That relaxed the cell's atoms again at its volume, to 0.003 eV/Å, and found its force constants by perturbation theory, at 300 eV and Γ. They were interpolated to 4×4×4 wavevectors, with the long-ranged forces of the Born charges. A mode's diffusivity sums its couplings to the others by the heat flux, and we gave that sum's delta function a Gaussian's standard deviation of 0.36 meV, which is four spacings of the lower half of the modes. The modes have Bose–Einstein statistics, and the structure is frozen at every temperature. Anharmonicity, the long free paths of sound waves, any electrons' heat and a film's interfaces are left out.", "known_error": "It usually reads low, and it failed its check on changes. For about 35 chalcogenide glasses and films at room temperature, it gave a median of about 0.75 of the measured value, and 0.6 to 1.15 for eight in ten. Most bulk selenides read about 0.7, as did Ge₂Sb₂Te₅, the best-measured film, while one laboratory's films and two Te-rich glasses mostly read high. It followed the changes among bulk Ge–Ga–Se glasses, but among like tellurides it did worse than assuming none. Other temperatures are unchecked, and many such glasses soften or crystallise below 600 K.", "at_300_k_w_per_m_k": 0.149, "along_x_y_and_z_at_300_k_w_per_m_k": [0.136, 0.151, 0.16], "by_temperature_w_per_m_k": {"100 K": 0.135, "150 K": 0.143, "200 K": 0.146, "250 K": 0.148, "300 K": 0.149, "400 K": 0.15, "500 K": 0.151, "600 K": 0.151}}, "dielectric_response": {"method": "Perturbation theory in r²SCAN+rVV10 by our DFT code, on one shifted k-point, with the ions' part from the harmonic modes at Γ. One soft mode can dominate that part in a cell.", "known_error": "These weren't checked against measurements, and defect levels in a quenched cell's gap can inflate them. In 99 chalcogenide cells the electronic constant was a median 6% above that of a method in VASP, and the static one 9%.", "electronic_dielectric_constant": 7.84, "static_dielectric_constant": 14.8, "mean_born_charges_e": {"Ge": 2.45, "Sb": 2.9, "Se": -1.46}}, "run_times": ["r²SCAN+rVV10 relaxation, perturbation theory with a field and Allen–Feldman sums in our DFT code (100 atoms): 997 s on 16 vCPUs (AMD EPYC)."]}